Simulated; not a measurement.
{"material": "Bi(0001) on ZnWO₄(010) (wolframite structure)", "family": "metal films on oxides and halides", "design": {"metal": "Bi(0001)", "substrate": "ZnWO4(010)"}, "interface": "Bi(0001) on ZnWO₄(010) (wolframite structure)", "metal_structure": "α-arsenic", "model": "A clean film on a clean face, at 0 K. It is strained to a common cell with at least six of its atoms to a layer, and never to a smaller one or a multiple of that, even where the two lattices match, so it usually meets the face at many different sites. The work of adhesion is the work to part them, or twice the metal's surface energy if that is less. The contact angle follows from it by the Young–Dupré equation.", "method": "r²SCAN+rVV10 with PAW at 450 eV, in the DFT code. The learned potential PET-MAD searched for the face's reconstruction and the film's placing, and DFT relaxed the lowest that it found, with the ceramic's lower half held and the film's outer layers rigid. There is no dipole correction. Each material's crystal and surface energy, and an insulator's band edges, were calculated once beforehand, and aren't among this design's timed runs.", "check_against_measurements": {"summary": "The work of adhesion was compared with published wetting, mostly read at second hand (Harding 1970, Ogino 1973, Li 1992, Gladkikh 2015, and others). Nearly all is of liquid drops, whose works were divided by 0.78, the median ratio of the liquids' measured tensions to the calculated surface energies. On 46 pairs, changes were 0.73 J/m² off, against 0.84 for predicting none, but changes of substrate alone were no better than predicting none, and Fe, Co and Ni on silica came out about 1 J/m² too low. So the least change is supported only for a change of metal. A single contact angle, fitted to all pairs, does better, at 0.60. Pairs that reacted in the laboratory were left out, though some are allowed here, such as Ti on MgO. The angle was not scored, and the height and the barrier are unchecked. Three pairs that were found later, on Y₂O₃ and BaTiO₃, were missed by 0.4 to 0.6 J/m², and leave those figures nearly as they are. Only 16 of the listed crystals were compared, so the rest are unchecked, as are films of Sb, Bi and compounds.", "properties": {"work of adhesion": {"bar": "missed, with an error in a change of 0.73 J/m² where at most 0.45 was allowed, and 73% of signs right where 80% were needed", "least_change_taken_as_resolved": "0.8 J/m²"}}, "failed": {"a work of adhesion's change between two substrates": "an error in a change of 0.68 J/m², against a bar of 0.45 and 0.60 for predicting no change"}}, "known_limit": "The work to part is the strained film's, while the metal's surface energy is the unstrained one. The contact angle, the cap on the work of adhesion and any interface energy therefore mix the two, and may be biased where the strain changes the film's area by over 5%, as it does in this cell. The size of that bias wasn't calculated.", "warnings": ["A barrier below about 1 eV may be no barrier at all, since r²SCAN's Fermi level stops near its own conduction edge, which lies up to 0.8 eV below HSE06's.", "There is no Hubbard U, and no spin unless the metal is a magnet, so electrons that pass to the oxide's cations are poorly described.", "There is no spin–orbit coupling, which weakens the bonds of metallic bismuth, and lowers the conduction edge of a compound of lead or bismuth."], "work_of_adhesion_J_per_m2": 0.33, "work_to_part_J_per_m2": 0.33, "work_to_part_before_sides_relax_J_per_m2": 0.39, "work_to_part_by_PET_MAD_J_per_m2": 0.16, "given_back_as_sides_relax_J_per_m2": {"film": 0.01, "ceramic": 0.05}, "contact_angle_degrees": 87, "metal_surface_energy_J_per_m2": 0.31, "ceramic_surface_energy_mean_of_both_faces_J_per_m2": 0.68, "first_layer_above_highest_ceramic_atom_angstrom": 2.67, "first_layer_to_nearest_ceramic_atom": {"Bi–O": {"least_angstrom": 2.95, "mean_angstrom": 3.14, "film_atoms": 6, "film_atoms_near_the_least": 6, "near_means_within_angstrom": 0.35}, "Bi–Zn": {"least_angstrom": 2.92, "mean_angstrom": 3.68, "film_atoms": 6, "film_atoms_near_the_least": 1, "near_means_within_angstrom": 0.35}, "Bi–W": {"least_angstrom": 3.99, "mean_angstrom": 4.28, "film_atoms": 6, "film_atoms_near_the_least": 4, "near_means_within_angstrom": 0.35}}, "in_the_top_angstrom_of_a_cell_of_the_bare_face": "2 O and 1 Zn", "area_angstrom2": 114.1, "film_principal_strains": [0.0445, 0.0289], "angle_as_laid_between_film_shortest_in_plane_bond_and_face_shortest_repeat_degrees": 0.0, "k_mesh": [6, 1, 1], "electron_barrier_with_HSE06_edges_eV": 0.82, "ceramic_HSE06_gap_on_its_mesh_eV": 4.42, "barrier_range_over_the_middle_atoms_eV": 0.2, "barrier_definition": "The bulk's HSE06 conduction edge, lined up on the electrostatic potential at the slab's middle atoms, less the slab's r²SCAN+rVV10 Fermi level. The range is the span of those atoms' line-ups. That span is between single sites of a thin, relaxed slab, and isn't the mean's error. In 173 test designs the innermost atoms alone moved the mean by at most about 0.25 eV.", "bulk_HSE06_and_r2SCAN_edges_seconds_on_16_CPUs": 89, "crystals": ["ZnWO₄ is indexed in P2/c, with a = 4.657 Å, b = 5.696 Å, c = 4.901 Å, β = 90.5°, as DFT relaxed it. It started from the Crystallography Open Database's entry 1520641, which PET-MAD relaxed first.", "Bi is indexed in R-3m, with a = 4.521 Å, c = 12.034 Å, as DFT relaxed it. It started from the Crystallography Open Database's entry 9009658, which PET-MAD relaxed first."], "structure_relaxed_by_PET_MAD": {"cell_angstrom": [[-0.038, 4.657, 0.0], [-24.506, 0.0, 0.0], [0.0, 0.0, 33.608]], "elements": ["O", "O", "O", "O", "O", "O", "O", "O", "O", "O", "Zn", "Zn", "Zn", "Zn", "Zn", "W", "W", "W", "W", "W", "O", "O", "O", "O", "O", "O", "O", "O", "O", "O", "O", "O", "O", "O", "O", "O", "O", "O", "O", "O", "W", "W", "W", "W", "W", "Zn", "Zn", "Zn", "Zn", "Zn", "O", "O", "O", "O", "O", "O", "O", "O", "O", "O", "O", "O", "O", "O", "O", "O", "O", "O", "O", "O", "Zn", "Zn", "Zn", "Zn", "Zn", "W", "W", "W", "W", "W", "O", "O", "O", "O", "O", "O", "O", "O", "O", "O", "O", "O", "O", "O", "O", "O", "O", "O", "O", "O", "W", "W", "W", "W", "W", "Zn", "Zn", "Zn", "Zn", "Zn", "O", "O", "O", "O", "O", "O", "O", "O", "O", "O", "Bi", "Bi", "Bi", "Bi", "Bi", "Bi", "Bi", "Bi", "Bi", "Bi", "Bi", "Bi", "Bi", "Bi", "Bi", "Bi", "Bi", "Bi", "Bi", "Bi", "Bi", "Bi", "Bi", "Bi", "Bi", "Bi", "Bi", "Bi", "Bi", "Bi", "Bi", "Bi", "Bi", "Bi", "Bi", "Bi"], "positions_angstrom": [[-2.116, 1.201, 5.503], [-7.018, 1.201, 5.503], [-11.919, 1.201, 5.503], [-16.82, 1.201, 5.503], [-21.721, 1.201, 5.503], [-0.356, 3.467, 5.5], [-5.257, 3.467, 5.5], [-10.158, 3.467, 5.5], [-15.059, 3.467, 5.5], [-19.96, 3.467, 5.5], [-3.667, 0.006, 6.032], [-8.568, 0.006, 6.032], [-13.469, 0.006, 6.032], [-18.371, 0.006, 6.032], [-23.272, 0.006, 6.032], [-1.237, 2.337, 6.558], [-6.138, 2.337, 6.558], [-11.039, 2.337, 6.558], [-15.94, 2.337, 6.558], [-20.842, 2.337, 6.558], [-4.63, 1.3, 7.081], [-9.532, 1.3, 7.081], [-14.433, 1.3, 7.081], [-19.334, 1.3, 7.081], [-24.235, 1.3, 7.081], [-2.747, 3.365, 7.081], [-7.649, 3.365, 7.081], [-12.55, 3.365, 7.081], [-17.451, 3.365, 7.081], [-22.352, 3.365, 7.081], [-0.324, 3.344, 8.253], [-5.225, 3.344, 8.253], [-10.126, 3.344, 8.253], [-15.028, 3.344, 8.253], [-19.929, 3.344, 8.253], [-2.159, 1.316, 8.256], [-7.061, 1.316, 8.256], [-11.962, 1.316, 8.256], [-16.863, 1.316, 8.256], [-21.764, 1.316, 8.256], [-3.692, 2.326, 8.725], [-8.594, 2.326, 8.725], [-13.495, 2.326, 8.725], [-18.396, 2.326, 8.725], [-23.297, 2.326, 8.725], [-1.263, 4.655, 9.477], [-6.164, 4.655, 9.477], [-11.065, 4.655, 9.477], [-15.966, 4.655, 9.477], [-20.868, 4.655, 9.477], [-2.954, 3.523, 9.826], [-7.855, 3.523, 9.826], [-12.756, 3.523, 9.826], [-17.658, 3.523, 9.826], [-22.559, 3.523, 9.826], [-4.436, 1.134, 9.826], [-9.337, 1.134, 9.826], [-14.239, 1.134, 9.826], [-19.14, 1.134, 9.826], [-24.041, 1.134, 9.826], [-1.988, 1.126, 11.218], [-6.89, 1.134, 11.232], [-11.791, 1.145, 11.22], [-16.69, 1.134, 11.248], [-21.583, 1.12, 11.235], [-0.502, 3.519, 11.219], [-5.406, 3.524, 11.23], [-10.305, 3.536, 11.226], [-15.218, 3.531, 11.244], [-20.102, 3.51, 11.241], [-3.712, 4.651, 11.538], [-8.618, 4.66, 11.542], [-13.523, 4.669, 11.537], [-18.411, 4.644, 11.546], [-23.312, 4.643, 11.538], [-1.242, 2.321, 12.309], [-6.149, 2.33, 12.324], [-11.051, 2.336, 12.315], [-15.956, 2.334, 12.34], [-20.837, 2.31, 12.332], [-4.619, 1.309, 12.805], [-9.519, 1.325, 12.803], [-14.411, 1.337, 12.814], [-19.313, 1.291, 12.814], [-24.22, 1.302, 12.787], [-2.775, 3.336, 12.796], [-7.676, 3.35, 12.808], [-12.581, 3.367, 12.789], [-17.492, 3.33, 12.826], [-22.378, 3.326, 12.809], [-0.301, 3.347, 13.97], [-5.201, 3.36, 13.988], [-10.093, 3.381, 13.982], [-15.021, 3.386, 14.012], [-19.911, 3.33, 14.008], [-2.194, 1.282, 13.97], [-7.094, 1.3, 13.991], [-11.983, 1.33, 13.971], [-16.882, 1.28, 14.017], [-21.791, 1.275, 13.993], [-3.695, 2.319, 14.48], [-8.597, 2.344, 14.492], [-13.498, 2.363, 14.479], [-18.398, 2.301, 14.517], [-23.295, 2.323, 14.478], [-1.267, 4.642, 14.989], [-6.163, 4.659, 15.016], [-11.059, 4.688, 14.991], [-15.968, 4.666, 15.105], [-20.87, 4.634, 15.032], [-2.805, 3.447, 15.554], [-7.708, 3.461, 15.575], [-12.603, 3.504, 15.541], [-17.531, 3.428, 15.597], [-22.433, 3.443, 15.576], [-4.571, 1.198, 15.57], [-9.487, 1.218, 15.571], [-14.331, 1.226, 15.573], [-19.282, 1.168, 15.59], [-24.192, 1.178, 15.53], [-24.365, 5.289, 18.541], [-20.237, 3.003, 18.377], [-16.168, 5.27, 18.377], [-12.032, 2.932, 18.478], [-7.963, 5.308, 18.466], [-28.399, 2.98, 18.538], [-25.688, 2.958, 20.063], [-21.587, 5.323, 19.935], [-17.524, 2.954, 19.876], [-13.463, 5.252, 19.944], [-9.308, 2.972, 19.979], [-29.786, 5.307, 20.03], [-27.116, 5.251, 22.484], [-23.012, 2.922, 22.484], [-18.947, 5.251, 22.484], [-14.843, 2.922, 22.484], [-10.778, 5.251, 22.484], [-6.675, 2.922, 22.484], [-24.392, 5.251, 24.096], [-20.289, 2.922, 24.096], [-16.224, 5.251, 24.096], [-12.12, 2.922, 24.096], [-8.055, 5.251, 24.096], [-28.458, 2.922, 24.096], [-25.735, 2.922, 26.495], [-21.67, 5.251, 26.495], [-17.566, 2.922, 26.495], [-13.501, 5.251, 26.495], [-9.398, 2.922, 26.495], [-29.838, 5.251, 26.495], [-27.116, 5.251, 28.108], [-23.012, 2.922, 28.108], [-18.947, 5.251, 28.108], [-14.843, 2.922, 28.108], [-10.778, 5.251, 28.108], [-6.675, 2.922, 28.108]]}, "structure_relaxed_by_DFT": {"cell_angstrom": [[-0.038, 4.657, 0.0], [-24.506, 0.0, 0.0], [0.0, 0.0, 33.608]], "elements": ["O", "O", "O", "O", "O", "O", "O", "O", "O", "O", "Zn", "Zn", "Zn", "Zn", "Zn", "W", "W", "W", "W", "W", "O", "O", "O", "O", "O", "O", "O", "O", "O", "O", "O", "O", "O", "O", "O", "O", "O", "O", "O", "O", "W", "W", "W", "W", "W", "Zn", "Zn", "Zn", "Zn", "Zn", "O", "O", "O", "O", "O", "O", "O", "O", "O", "O", "O", "O", "O", "O", "O", "O", "O", "O", "O", "O", "Zn", "Zn", "Zn", "Zn", "Zn", "W", "W", "W", "W", "W", "O", "O", "O", "O", "O", "O", "O", "O", "O", "O", "O", "O", "O", "O", "O", "O", "O", "O", "O", "O", "W", "W", "W", "W", "W", "Zn", "Zn", "Zn", "Zn", "Zn", "O", "O", "O", "O", "O", "O", "O", "O", "O", "O", "Bi", "Bi", "Bi", "Bi", "Bi", "Bi", "Bi", "Bi", "Bi", "Bi", "Bi", "Bi", "Bi", "Bi", "Bi", "Bi", "Bi", "Bi", "Bi", "Bi", "Bi", "Bi", "Bi", "Bi", "Bi", "Bi", "Bi", "Bi", "Bi", "Bi", "Bi", "Bi", "Bi", "Bi", "Bi", "Bi"], "positions_angstrom": [[-2.116, 1.201, 5.503], [-7.018, 1.201, 5.503], [-11.919, 1.201, 5.503], [-16.82, 1.201, 5.503], [-21.721, 1.201, 5.503], [-0.356, 3.467, 5.5], [-5.257, 3.467, 5.5], [-10.158, 3.467, 5.5], [-15.059, 3.467, 5.5], [-19.96, 3.467, 5.5], [-3.667, 0.006, 6.032], [-8.568, 0.006, 6.032], [-13.469, 0.006, 6.032], [-18.371, 0.006, 6.032], [-23.272, 0.006, 6.032], [-1.237, 2.337, 6.558], [-6.138, 2.337, 6.558], [-11.039, 2.337, 6.558], [-15.94, 2.337, 6.558], [-20.842, 2.337, 6.558], [-4.63, 1.3, 7.081], [-9.532, 1.3, 7.081], [-14.433, 1.3, 7.081], [-19.334, 1.3, 7.081], [-24.235, 1.3, 7.081], [-2.747, 3.365, 7.081], [-7.649, 3.365, 7.081], [-12.55, 3.365, 7.081], [-17.451, 3.365, 7.081], [-22.352, 3.365, 7.081], [-0.324, 3.344, 8.253], [-5.225, 3.344, 8.253], [-10.126, 3.344, 8.253], [-15.028, 3.344, 8.253], [-19.929, 3.344, 8.253], [-2.159, 1.316, 8.256], [-7.061, 1.316, 8.256], [-11.962, 1.316, 8.256], [-16.863, 1.316, 8.256], [-21.764, 1.316, 8.256], [-3.692, 2.326, 8.725], [-8.594, 2.326, 8.725], [-13.495, 2.326, 8.725], [-18.396, 2.326, 8.725], [-23.297, 2.326, 8.725], [-1.263, 4.655, 9.477], [-6.164, 4.655, 9.477], [-11.065, 4.655, 9.477], [-15.966, 4.655, 9.477], [-20.868, 4.655, 9.477], [-2.954, 3.523, 9.826], [-7.855, 3.523, 9.826], [-12.756, 3.523, 9.826], [-17.658, 3.523, 9.826], [-22.559, 3.523, 9.826], [-4.436, 1.134, 9.826], [-9.337, 1.134, 9.826], [-14.239, 1.134, 9.826], [-19.14, 1.134, 9.826], [-24.041, 1.134, 9.826], [-1.994, 1.132, 11.192], [-6.893, 1.146, 11.209], [-11.794, 1.176, 11.191], [-16.686, 1.148, 11.244], [-21.588, 1.115, 11.212], [-0.502, 3.516, 11.184], [-5.403, 3.526, 11.205], [-10.297, 3.556, 11.198], [-15.226, 3.543, 11.242], [-20.101, 3.497, 11.209], [-3.714, 4.66, 11.551], [-8.625, 4.68, 11.56], [-13.54, 4.709, 11.554], [-18.407, 4.638, 11.562], [-23.311, 4.641, 11.549], [-1.241, 2.324, 12.289], [-6.15, 2.338, 12.31], [-11.058, 2.362, 12.298], [-15.963, 2.349, 12.352], [-20.833, 2.304, 12.317], [-4.617, 1.32, 12.779], [-9.518, 1.357, 12.776], [-14.397, 1.384, 12.808], [-19.315, 1.273, 12.778], [-24.221, 1.304, 12.748], [-2.778, 3.34, 12.764], [-7.673, 3.366, 12.779], [-12.576, 3.419, 12.744], [-17.514, 3.322, 12.813], [-22.383, 3.317, 12.777], [-0.308, 3.352, 13.922], [-5.203, 3.374, 13.959], [-10.082, 3.422, 13.947], [-15.055, 3.434, 14.022], [-19.935, 3.307, 13.968], [-2.19, 1.286, 13.936], [-7.092, 1.315, 13.96], [-11.964, 1.401, 13.936], [-16.862, 1.279, 14.016], [-21.79, 1.268, 13.971], [-3.691, 2.328, 14.446], [-8.6, 2.369, 14.462], [-13.5, 2.439, 14.455], [-18.41, 2.275, 14.495], [-23.291, 2.324, 14.438], [-1.263, 4.642, 15.001], [-6.159, 4.682, 15.038], [-11.061, 4.738, 14.978], [-15.977, 4.704, 15.265], [-20.871, 4.607, 15.066], [-2.808, 3.458, 15.516], [-7.705, 3.474, 15.542], [-12.61, 3.6, 15.489], [-17.619, 3.414, 15.585], [-22.472, 3.458, 15.546], [-4.555, 1.209, 15.539], [-9.482, 1.246, 15.54], [-14.237, 1.289, 15.57], [-19.291, 1.137, 15.558], [-24.19, 1.181, 15.474], [-24.435, 5.183, 18.342], [-20.289, 2.957, 18.121], [-16.111, 5.139, 18.148], [-11.933, 2.833, 18.288], [-7.894, 5.253, 18.267], [-28.446, 2.905, 18.384], [-25.738, 2.856, 19.933], [-21.622, 5.269, 19.74], [-17.538, 2.83, 19.612], [-13.391, 5.146, 19.773], [-9.22, 2.906, 19.832], [-29.79, 5.231, 19.946], [-27.111, 5.22, 22.179], [-23.008, 2.891, 22.179], [-18.942, 5.22, 22.179], [-14.839, 2.891, 22.179], [-10.774, 5.22, 22.179], [-6.67, 2.891, 22.179], [-24.388, 5.22, 23.792], [-20.285, 2.891, 23.792], [-16.22, 5.22, 23.792], [-12.116, 2.891, 23.792], [-8.051, 5.22, 23.792], [-28.454, 2.891, 23.792], [-25.731, 2.891, 26.19], [-21.665, 5.22, 26.19], [-17.562, 2.891, 26.19], [-13.497, 5.22, 26.19], [-9.393, 2.891, 26.19], [-29.834, 5.22, 26.19], [-27.111, 5.22, 27.803], [-23.008, 2.891, 27.803], [-18.942, 5.22, 27.803], [-14.839, 2.891, 27.803], [-10.774, 5.22, 27.803], [-6.67, 2.891, 27.803]]}, "run_times": ["search of a film's placings with PET-MAD (156 atoms): 136 s on 16 vCPUs (AMD EPYC).", "r²SCAN+rVV10 relaxation of a slab, 5 runs (36 to 156 atoms): 52 to 450 s each on 16 vCPUs (AMD EPYC).", "r²SCAN+rVV10 levels of a slab (156 atoms): 130 s on 16 vCPUs (AMD EPYC)."]}